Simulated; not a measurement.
{"formula": "MgMnVF6", "space_group": "P4_2nm", "property": "orbital make-up of the electronic states", "method": {"name": "r²SCAN+U (U = 1.7 eV on Mn and 1 eV on V), with Löwdin's projections of the states", "program": "our DFT code", "known_error": "In our tests on eleven compounds of Cr to Ni, VASP's U, which acts on other orbitals than our DFT code's, gave the d states 1 to 9 points more of the valence edge, in one made the lowest empty state another band's, and moved the d states' centre up by up to 0.4 eV and the anion's p down by up to 0.6 in the five where those were compared, while another choice of orbitals often changes a share by 10 to 60% of itself."}, "notes": ["Our DFT code projects the states on free atoms' orbitals, made orthogonal by Löwdin's method, and our own script averages over energy, so counts and shares are approximate.", "A shell's centre is the mean energy of the middle 80% of its filled states, over all its element's atoms, and its marks are the means around their 10% and 90% points. Its count includes its share of the bonds, so a formally empty shell has one too.", "What a shell has below the lowest energy that is counted, as in the 2s bands of N, O and F, is left out, so its count can be short.", "Energies are from the valence-band top, and states are counted down to −12 eV. A shell may have gaps between its marks, so its centre is a mean and needn't be a level. Weight in a distant band can pull a mark far out, and the centre too.", "The U lowers the filled states of the shell that it acts on and raises the empty ones, so these figures depend on its size.", "The shares of the highest filled and the lowest empty state are means over any states that are degenerate with them. Those within 0.3 eV can differ, since a flatter band nearby can outweigh that state.", "The remaining notes are on the crystal's structure and ground state.", "In our tests on five chlorides and bromides, the gap in r²SCAN with a U was up to 1.5 eV too narrow. We have tested no fluoride, whose gap may be several eV too narrow.", "r²SCAN+U can choose the wrong magnetic order, or give one to a crystal that really has none."], "caution": "Some of these results are doubtful; see the notes after them.", "values": {"filled_shells": {"Mn 3d": {"electrons_per_atom": 5.1, "centre_eV": -3.71, "lower_mark_eV": -7.2, "upper_mark_eV": -2.2}, "V 3d": {"electrons_per_atom": 3.4, "centre_eV": -0.75, "lower_mark_eV": -6.7, "upper_mark_eV": -0.1}, "F 2p": {"electrons_per_atom": 5.8, "centre_eV": -6.5, "lower_mark_eV": -7.8, "upper_mark_eV": -5.3}}, "shares_within_0.3_eV_of_the_valence_band_top_percent": {"V 3d": 92, "F 2p": 7, "the rest": 1}, "shares_within_0.3_eV_of_the_conduction_band_bottom_percent": {"F 2p": 2, "the rest": 97}, "shares_of_the_highest_filled_state_percent": {"V 3d": 91, "F 2p": 9}, "shares_of_the_lowest_empty_state_percent": {"F 2p": 1, "the rest": 98}, "other_spins_edge_below_the_valence_band_top_eV": 2.06, "other_spins_edge_above_the_conduction_band_bottom_eV": 0.22, "top_and_bottom_have_opposite_spins": true}, "structure": {"cell": {"a": 4.783, "c": 9.566}, "sites": [["Mg", "2a", 0, 0, 0], ["Mn", "2a", 0, 0, 0.3334], ["V", "2a", 0, 0, 0.6658], ["F", "4c", 0.1897, 0.1897, 0.8395], ["F", "4c", 0.1932, 0.1932, 0.1576], ["F", "4c", 0.2057, 0.2057, 0.5018]], "relaxed_in": "r²SCAN+U (U = 1.7 eV on Mn and 1 eV on V)", "starting_structure": "a calculated one from the Alexandria database"}, "ground_state": {"method": "r²SCAN+U", "program": "our DFT code", "energy_above_hull_meV_per_atom": 5, "magnetic_order": "ferrimagnetic"}, "notes_on_the_results": {"notes": ["The rest of the states lies in shells that aren't named, such as most elements' outer s, or in no orbital, as between the atoms. At the conduction-band bottom it is so large that the named shells are a poor description. Most metals' empty p shells aren't projected on, so their neighbours' counts and shares take in part of that weight."]}, "run_times": {"this_property": ["Our DFT code, r²SCAN+U single point with density of states (18 atoms, 108 k-points, 864-point k-mesh for the density of states, spin-polarised): 72 s on 16 vCPUs (AMD EPYC)."]}}